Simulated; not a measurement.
{"material": "amorphous Si₆₆Ca₃₄ oxide", "nominal_atomic_percent": {"Ca": 12.78, "O": 62.41, "Si": 24.81}, "how_its_cells_were_made": "The learned potential PET-MAD-S 1.6 cooled 6 melts of about 101 atoms (starting temperature 3600 to 4000 K) at 80 to 89 K/ps, with its pressure corrected to DFT's, to 45% of their starting temperature, and then to 300 K in a few ps. VASP, in r²SCAN+rVV10 without spin, then relaxed each glass's atoms and volume at 0 K. Springs kept the hot anions from pairing. So fast a quench leaves more disorder than a real glass has, and the composition may really crystallise or unmix.", "cell": "Number 2 of 6. One cell's values scatter about the glass's.", "atoms_in_the_cell": {"Ca": 13, "O": 63, "Si": 25}, "structure": {"method": "A learned potential's quench, last relaxed in r²SCAN+rVV10 by our DFT code.", "cubic_cell_side_angstrom": 11.186, "positions_angstrom": {"Ca": [[2.98, 0.23, 2.97], [2.62, 8.08, 8.37], [4.99, 6.59, 2.13], [2.35, 5.01, 10.98], [0.88, 0.55, 8.87], [5.42, 4.55, 8.83], [9.7, 9.23, 8.53], [0.97, 9.81, 5.53], [6.25, 2.49, 4.51], [5.72, 10.18, 0.64], [9.33, 4.04, 4.83], [7.95, 7.22, 0.16], [0.91, 3.72, 7.0]], "O": [[2.13, 0.79, 4.98], [4.47, 1.14, 5.96], [2.02, 9.83, 9.77], [2.16, 1.7, 7.49], [5.31, 7.98, 0.37], [10.1, 11.12, 9.76], [0.62, 4.37, 9.13], [7.31, 6.31, 5.44], [10.88, 5.45, 6.13], [10.89, 11.0, 7.07], [9.39, 7.72, 6.39], [5.34, 9.96, 6.96], [4.97, 8.34, 8.91], [7.51, 9.17, 8.39], [6.23, 1.92, 8.2], [2.74, 5.92, 1.91], [3.04, 3.35, 5.83], [5.14, 7.47, 4.95], [2.55, 5.64, 4.58], [3.55, 3.51, 9.65], [10.09, 6.83, 1.46], [5.09, 4.83, 4.71], [9.5, 5.06, 10.49], [1.32, 9.94, 3.32], [3.65, 6.47, 9.93], [7.47, 3.26, 6.26], [7.6, 0.89, 10.25], [5.15, 5.83, 7.12], [5.41, 4.1, 1.76], [10.15, 9.7, 2.24], [9.17, 0.55, 1.02], [5.17, 1.68, 10.66], [9.69, 2.43, 10.48], [10.11, 6.4, 8.44], [3.28, 2.76, 0.92], [7.59, 3.7, 0.41], [6.32, 6.21, 9.98], [7.79, 9.4, 0.91], [4.98, 1.56, 2.69], [7.95, 3.6, 8.91], [1.07, 10.99, 0.92], [9.25, 7.05, 3.88], [3.39, 3.45, 3.32], [7.14, 5.92, 1.87], [0.55, 6.44, 10.6], [0.93, 8.46, 1.04], [0.59, 7.94, 7.22], [10.51, 2.36, 6.03], [7.61, 3.56, 3.17], [2.58, 1.03, 10.36], [7.87, 10.82, 3.02], [0.65, 7.03, 3.41], [5.58, 10.73, 9.41], [2.91, 8.67, 6.09], [3.19, 7.91, 3.46], [8.71, 1.28, 7.56], [6.65, 0.2, 5.18], [7.73, 8.98, 4.91], [3.58, 10.46, 0.91], [4.48, 10.01, 4.48], [9.23, 0.1, 5.2], [9.9, 8.27, 10.54], [10.44, 4.76, 3.12]], "Si": [[7.09, 4.32, 1.86], [2.87, 1.66, 6.08], [5.99, 9.49, 8.38], [5.07, 7.21, 10.14], [2.37, 10.69, 11.09], [8.76, 10.34, 1.73], [5.69, 6.11, 5.68], [10.8, 5.51, 9.59], [10.41, 6.31, 2.98], [4.36, 2.92, 2.13], [9.21, 0.88, 10.63], [3.63, 2.24, 10.58], [9.91, 0.94, 6.46], [3.5, 4.36, 4.64], [2.19, 6.59, 3.25], [0.56, 9.78, 1.94], [10.96, 7.6, 0.31], [7.94, 10.56, 4.59], [6.18, 1.04, 9.57], [8.67, 3.68, 10.4], [10.67, 6.8, 6.95], [7.68, 2.54, 7.65], [8.39, 7.51, 5.14], [5.18, 10.89, 5.69], [3.87, 8.48, 4.85]]}}, "density": {"method": "The volume that VASP's r²SCAN+rVV10 gave after the learned potential's quench.", "known_error": "It was 4% from the measured density (root mean square) in 45 oxide glasses and dense films.", "g_per_cm3": 2.65}, "thermal_conductivity": {"method": "Calculated by the harmonic theory of Allen and Feldman, in r²SCAN+rVV10 without spin, by our plane-wave PAW DFT code. That relaxed the cell's atoms again at its volume, to 0.003 eV/Å, and found its force constants by perturbation theory, at 500 eV and Γ. They were interpolated to 4×4×4 wavevectors, with the long-ranged forces of the Born charges. A mode's diffusivity sums its couplings to the others by the heat flux, and we gave that sum's delta function a Gaussian's standard deviation of 1.3 meV, which is four spacings of the lower half of the modes. The modes have Bose–Einstein statistics, and the structure is frozen at every temperature. Anharmonicity, the long free paths of sound waves, any electrons' heat and a film's interfaces are left out.", "known_error": "It usually reads low, and it failed its check on films. For about 55 bulk oxide glasses at room temperature, it gave a median 0.8 of the measured value, and 0.65 to 1.1 for eight in ten. About a quarter of those were measured as diffusivities, which we multiplied by our own heat capacities. For 19 oxide and nitride films the median was 0.8 too, but that range was 0.5 to 1.6, and it predicted the changes between one laboratory's films no better than assuming none. In–Zn and In–Ga–Zn oxides read 0.45 to 0.75, and no oxide of Hf or Zr could be checked. Other temperatures are nearly unchecked, and the cold values can be much lower still, as Si₃N₄'s was at 100 K.", "at_300_k_w_per_m_k": 0.857, "along_x_y_and_z_at_300_k_w_per_m_k": [0.877, 0.826, 0.867], "by_temperature_w_per_m_k": {"100 K": 0.457, "150 K": 0.621, "200 K": 0.728, "250 K": 0.802, "300 K": 0.857, "400 K": 0.93, "500 K": 0.975, "600 K": 1.0}}, "dielectric_response": {"method": "Perturbation theory in r²SCAN+rVV10 by our DFT code, on a shifted 2×2×2 mesh, with the ions' part from the harmonic modes at Γ. One soft mode can dominate that part in a cell.", "known_error": "These weren't themselves checked against measurements. In 356 oxide cells both constants were a median 2% above those of a method in VASP, whose static constant erred by about 25% against measured oxides. That one was 1.6 to 1.8 times too high for five of nine films with much La or Zr, and only 0.4 to 0.6 of the four highest measured constants, those of Nb₂O₅, SrTa₂O₆, LaLuO₃ and a bismuth borate.", "electronic_dielectric_constant": 2.52, "static_dielectric_constant": 7.01, "mean_born_charges_e": {"Ca": 2.36, "O": -1.73, "Si": 3.13}}, "run_times": ["r²SCAN+rVV10 relaxation, perturbation theory with a field and Allen–Feldman sums in our DFT code (101 atoms): 509 s on 16 vCPUs (AMD EPYC)."]}